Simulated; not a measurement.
{"formula": "Sc4Co3Ir", "space_group": "Pmmm", "property": "magnetic ground state among collinear orders", "method": {"name": "r²SCAN", "program": "dft", "known_error": "On metals of V to Ni other than oxides and halides in our tests, it told rightly whether a magnet has a net moment or is an antiferromagnet in 82 of 96, made strong magnets' net moments 14% too large on average, and gave moments to 13 of 22 that have no magnetic order. Its competing phases and elements may have used any of our builds. Put on one zero, their energies agreed within 0.13 meV per atom in nine of ten, but about one magnetic run in fifty ended in another state."}, "notes": ["The moments are spins alone, and a site's is that within a sphere whose radius is about 0.4 of its atom's shortest bond.", "A label such as Sc3 counts that element's sites, in the structure's order.", "The values with spin–orbit coupling rest on a further run, with no atom moved and the spins started along c. All the others leave it out.", "r²SCAN puts the magnetic metals Cr, Fe and Co too low in energy beside many of their compounds, so one that has been made can seem unstable, most of all where that element is among its competing phases.", "Plain r²SCAN's moments in the antiferromagnetic metals that we tested were about right where the measured ones are large, but 1 to 2 μB too high where those are about 2 μB or less. Plain r²SCAN also gives moments, small or large, to many metals that have no magnetic order."], "caution": "Some of these results are doubtful; see the notes after them.", "structure": {"cell": {"a": 3.169, "b": 4.47, "c": 8.941}, "sites": [["Sc", "1a", 0, 0, 0], ["Sc", "1c", 0, 0, 0.5], ["Sc", "2r", 0, 0.5, 0.2462], ["Co", "1f", 0.5, 0.5, 0], ["Co", "2s", 0.5, 0, 0.2487], ["Ir", "1h", 0.5, 0.5, 0.5]], "relaxed_in": "r²SCAN", "starting_structure": "a calculated one from the Alexandria database"}, "values": {"magnetic_order": "antiferromagnetic", "kind_of_order_is_decided_in_this_method": true, "net_moment_μB_per_formula_unit": 0.0, "site_moments_μB": {"Sc3": [0.08, -0.08], "Co1": [1.23, -1.23], "Co2": [1.24, -1.24], "Ir": [0.07, -0.07]}, "with_spin_orbit": {"sizes_of_spin_moments_μB": {"Co": 1.24}}, "without_it_on_the_same_k_points": {"sizes_of_spin_moments_μB": {"Co": 1.24}}, "list_of_orders": [{"order": "the ground state's order (spins opposed in none of the Co1–Co1 pairs at 3.15 Å, half of the Co1–Co2 pairs at 3.16 Å, all of the Co2–Co2 pairs at 4.46 Å and all at 4.49 Å)", "energy_meV_per_magnetic_atom": -9.7}, {"order": "spins opposed in all of the Co1–Co1 pairs at 3.15 Å, none of the Co1–Co2 pairs at 3.16 Å, none of the Co2–Co2 pairs at 4.46 Å and none at 4.49 Å", "energy_meV_per_magnetic_atom": -8.7}, {"order": "parallel spins on Co1 and Co2", "energy_meV_per_magnetic_atom": 0}]}, "ground_state": {"method": "r²SCAN", "program": "dft", "energy_above_hull_meV_per_atom": 12}, "notes_on_the_results": {"notes": ["By their coarse meshes of k-points, the list's energies can be several meV off.", "Spins are opposed in half of the Co1–Co2 pairs at 3.15 Å and in none of the Co1–Co1 pairs at 3.17 Å. The spins form alternating (012) layers, 3.2 Å apart.", "This is the lowest state found from 19 collinear starts. The list's distances and energies, per Co, are from rougher runs with fewer k-points, on the structure relaxed from parallel spins. With the two compared states relaxed and with the full k-points, this state lies 17.7 meV per Co below the state whose large Co spins are parallel. The list leaves out further states, from +26 up.", "In its magnetic order, a distortion strains the crystal by up to 1.0% and shifts atoms by up to 0.02 Å, which is averaged out in the structure that is given."]}}